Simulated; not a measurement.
{"formula": "Ba5Ge2Br2", "space_group": "Cmce", "property": "effective masses", "method": {"name": "r²SCAN+rVV10 without spin–orbit coupling or phonons, as the bare bands' conductivity masses, averaged over each edge's carriers at 300 K", "program": "The DFT code and BoltzTraP2 26.3.1", "known_error": "In our tests against HSE06 with spin–orbit coupling, r²SCAN's mean masses were 8% off for the electrons of 12 semiconductors and 13% off for the holes of nine, which were mostly too light."}, "notes": ["A carrier's mass is the harmonic mean over directions.", "The distance to the next band is the least at one k-point, among the states within 0.1 eV of the edge.", "A density-of-states mass gives the effective density of states at 300 K, and can lie under the conductivity mass where a band isn't parabolic."], "caution": "The crystal's structure or ground state is in some doubt; see the notes after the results.", "structure": {"cell": {"a": 16.388, "b": 9.255, "c": 9.272}, "sites": [["Ba", "4a", 0, 0, 0], ["Ba", "16g", 0.119, 0.1436, 0.3596], ["Ge", "8f", 0, 0.1599, 0.6598], ["Br", "8d", 0.2028, 0, 0]], "relaxed_in": "r²SCAN+rVV10", "starting_structure": "a calculated one from the Alexandria database"}, "values": {"electron_mass_mₑ": 0.25, "electron_masses_by_direction_mₑ": {"along c": 0.21, "along b": 0.22, "along a": 0.37}, "electron_density_of_states_mass_mₑ": 0.22, "effective_density_of_conduction_states_at_300_K_per_cm3": 2.5e+18, "conduction_bottom_at": "Γ", "distance_to_the_next_conduction_band_eV": 0.19, "hole_mass_mₑ": 0.64, "hole_masses_by_direction_mₑ": {"along c": 0.45, "along b": 0.47, "along a": 3.0}, "hole_density_of_states_mass_mₑ": 1.0, "effective_density_of_valence_states_at_300_K_per_cm3": 2.7e+19, "valence_top_at": "Γ", "distance_to_the_next_valence_band_eV": 0.0}, "ground_state": {"method": "r²SCAN+rVV10", "program": "dft", "energy_above_hull_meV_per_atom": 46, "magnetic_order": "none"}, "notes_on_the_results": {"notes": ["The remaining notes are on the crystal's structure and ground state.", "In r²SCAN+rVV10, a gap as narrow as this crystal's is often half the real one, or less."]}, "run_times": {"this_property": ["r²SCAN+rVV10 single point with band energies, 6 runs (18 atoms, 36 k-points): from 14 s (bands at 123 k-points) to 84 s (bands at 320 k-points) on 16 vCPUs, summing to 4.3 min.", "BoltzTraP2, band interpolation and Boltzmann transport (18 atoms, 6 bands, 428 irreducible k-points): 7 s on 4 vCPUs (AMD EPYC).", "Together these used 70 vCPU-minutes."]}}